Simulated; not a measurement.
{"formula": "La3CuIn3Ge2", "space_group": "P-62m", "property": "optical response and colour of a metal", "method": {"name": "r²SCAN", "program": "dft", "known_error": "In our tests on 21 metals, its reflectance near 633 nm missed the measured one by 4 percentage points in the median, but by 19 to 28 in copper, TiN and AuAl₂, and in an earlier test by 38 in VN."}, "notes": ["The spectrum is that of independent particles, without local fields or spin–orbit coupling. The free electrons' damping isn't calculated, but taken as 0.1 eV. The transitions between bands are smeared by 0.1 eV, and their lifetimes, which would smooth peaks and dips, are left out.", "A reflectance is a flat surface's at normal incidence, and the colour is that of its mirror reflection in daylight. They and ε are means over polarisations. The film is free-standing and has that mean ε, and the sunlight is AM1.5G. The sphere is far smaller than the wavelength, and a value for a range is a mean over photon energy.", "r²SCAN misplaces the f levels of La, so the transitions from or to them are unreliable.", "The lowest plasmon is taken as the first energy at which ε₁ rises through zero with an ε₂ under 2, or under 5 if that zero is sharp. The strongest peak of energy loss can lie far higher. Over 8 eV ε₁ often grazes zero, so the plasmon can be many eV wide, and another zero could have counted. Its energy hasn't been tested against measurement."], "structure": {"cell": {"a": 7.625, "c": 4.439}, "sites": [["La", "3f", 0.4028, 0, 0], ["Cu", "1a", 0, 0, 0], ["In", "3g", 0.7646, 0, 0.5], ["Ge", "2d", "1/3", "2/3", 0.5]], "relaxed_in": "r²SCAN", "starting_structure": "a calculated one from the Alexandria database"}, "values": {"unscreened_plasma_energy_of_free_electrons_eV": 2.63, "least_unscreened_plasma_energy_over_polarisations_eV": 2.57, "polarisation_of_plasmon_and_onset": "none, as they are those of the mean ε", "lowest_plasmon_eV": 12.86, "interband_onset_eV": null, "reflectance_percent": {"450 nm": 55, "550 nm": 58, "633 nm": 56, "650 nm": 56}, "permittivity_at_633_nm": {"ε1": 2.3, "ε2": 28}, "interband_ε2": {"0.5 eV": 24, "0.75 eV": 33, "1 eV": 47, "1.25 eV": 36, "1.5 eV": 25, "2 eV": 27, "3 eV": 16, "5 eV": 6.5}, "colour_CIELAB": {"L*": 80, "a*": 1, "b*": 2, "C*": 2}, "sunlight_absorbed_by_an_opaque_piece_percent": 43, "daylight_through_a_10_nm_film_percent": 19, "width_of_hyperbolic_range_eV": 0.0, "absorption_of_a_small_sphere_in_water_um2_per_um3": {"400 to 700 nm": 13, "700 to 1350 nm": 4.3}, "mean_interband_ε2_from_800_to_2500_nm": 34}, "ground_state": {"method": "r²SCAN", "program": "dft", "energy_above_hull_meV_per_atom": 37, "magnetic_order": "none"}, "notes_on_the_results": {"notes": ["The free electrons' plasma energy is 2.63 eV (2.7 across c and 2.6 along c). The mean ε₁ first rises through zero at 0.44 eV, but with an ε₂ of 35 that is too damped to count as a plasmon. The lowest zero that is sharp, or has little loss, is the plasmon at 12.86 eV.", "Up to 8 eV, the mean ε₂ of the transitions between bands has a local peak of 47 at 1.0 eV. It is already over 1 at 0.3 eV, the lowest energy that is looked at, so no onset is given. A clear window, in which it stays under 1 just above the plasmon, is looked for only where the plasmon lies under 5 eV.", "At 633 nm, by axis, ε is 1.5 + 33i across c and 3.9 + 16i along c. Depending on the polarisation, it reflects 61% across c and 47% along c, a contrast of 14 points.", "The absorption of a small sphere of it in water has no strong, clear peak between 0.5 and 5 eV, but rises to 81 μm² per μm³ by 5 eV. The sphere's plasmon needs ε₁ near −3.5 and a small ε₂.", "From 2.00 eV to 2.99 eV, ε₁ is negative for one polarisation and positive for another, and that is the widest of several such stretches. But to count as hyperbolic it has to be larger in size than ε₂ in both, and no such range is 0.05 eV wide. Within that stretch it comes nearest at 2.68 eV, where ε is −4.0 + 21i across c and 2.9 + 15i along c."]}, "run_times": {"this_property": ["r²SCAN single point with independent-particle optics (9 atoms, 360 k-points, 160 bands, k·p interpolation between the k-points): 2.7 min on 4 vCPUs (AMD EPYC)."]}}